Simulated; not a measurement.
{"formula": "ZnAl2O4", "space_group": "Fd-3m", "property": "relaxed structure and ground state", "method": {"name": "LAK", "program": "VASP 6.6.1", "in_general": "The crystal is relaxed with density functional theory in VASP, a plane-wave PAW code, using LAK, a meta-GGA functional, with spin. DFT starts from a learned potential's guess (PET-MAD or PET-OMat) where that lies near the starting structure, and from the starting structure too where the guess goes far. A few collinear magnetic orders are tried wherever a moment survives, and the relaxation keeps the starting symmetry unless such an order lowers it. All this is at 0 K, for perfectly ordered crystals, without zero-point energy, spin–orbit coupling, a Hubbard U or long-range dispersion forces. VASP gives the energies, forces and stresses, and our own optimiser moves the atoms and the cell, with the stress corrected for the finite cutoff."}, "structure": {"origin_choice": 2, "cell": {"a": 8.125}, "sites": [["Zn", "8a", 0.125, 0.125, 0.125], ["Al", "16d", 0.5, 0.5, 0.5], ["O", "32e", 0.2646, 0.2646, 0.2646]], "relaxed_in": "LAK", "starting_structure": "a measured one from the Crystallography Open Database", "before_relaxation": {"space_group": "Fd-3m", "origin_choice": 2, "cell": {"a": 8.085}, "sites": [["Zn", "8a", 0.125, 0.125, 0.125], ["Al", "16d", 0.5, 0.5, 0.5], ["O", "32e", 0.2644, 0.2644, 0.2644]]}}, "values": {"volume_Å3_per_atom": 9.58, "density_g_per_cm3": 4.54, "formation_energy_eV_per_atom": -2.899, "band_gap_eV": 4.87, "least_direct_gap_eV": 4.87, "magnetic_order": "none"}, "measured": ["Measured at an unlisted temperature: a = 8.085 Å (Popovic et al., American Mineralogist, 2009; COD 9013642). The relaxed volume is 1.5% larger. In the measured cell, the relaxed fractional coordinates put every atom within 0.01 Å of its measured place."], "notes_on_the_results": {"notes": ["Relaxed ZnAl₂O₄: space group Fd-3m, 14 atoms in the primitive cell, 9.58 Å³ per atom, 4.54 g/cm³", "Neighbours: Zn has 4 O at 1.97 Å [ZnO₄ tetrahedron]. Al has 6 O at 1.92 Å [AlO₆ octahedron, angles 83 to 97°]. O has 3 Al at 1.92 Å and 1 Zn at 1.97 Å. The shortest Al–Al distance is 2.87 Å, Zn–Al 3.37 Å and Zn–Zn 3.52 Å.", "Formation energy: −2.899 eV per atom, from hcp Zn (space group P6_3/mmc), fcc Al (space group Fm-3m) and O₂ molecules.", "Magnetism: no moments survive from a start with parallel spins.", "Band gap (LAK): 4.87 eV, direct, at Γ."]}, "run_times": {"this_calculation": ["VASP, LAK single point, 2 runs (14 atoms): 87 s (4×4×4 k-mesh, spin-polarised, light settings) and 1.9 min (6×6×6 k-mesh) on 4 vCPUs (Intel Xeon).", "The learned potential PET-OMat, finite-difference Hessian to precondition DFT's relaxation (14 atoms): 11 s on 4 vCPUs (AMD EPYC).", "VASP, LAK relaxation (14 atoms, 4×4×4 k-mesh, 3 steps): 3.1 min on 4 vCPUs (Intel Xeon).", "VASP, LAK single point with band energies (14 atoms, 4×4×4 k-mesh, bands at 52 k-points): 4.6 min on 4 vCPUs (Intel Xeon).", "Together these used 45 vCPU-minutes."]}}